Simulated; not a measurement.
{"material": "rutile TiO₂ with 1 Sr for Ti and 2 F for O in 16 formula units, in the lowest arrangement found, stress-free", "wanted": "its permittivity, soft modes and gap, as a capacitor's dielectric", "series": ["rutile TiO₂ with 1 Sr for Ti in 16 formula units, made neutral, in the lowest arrangement found, stress-free: what makes it neutral changes", "rutile TiO₂ with 1 M for Ti and 2 F for O in 16 formula units, in the lowest arrangement found, stress-free: M changes", "rutile TiO₂ with n times 1 Sr for Ti and 2 F for O, in the lowest arrangement found, stress-free: the share changes"], "method": "Plane-wave PAW DFT in VASP 6.6.1 (a patched build, r10), at 0 K and without spin, in a neutral periodic cell, Ti₁₅SrO₃₀F₂. It has a cutoff of 600 eV, mostly the GW potentials, a correction for Pulay stress, and 8 k-points, moved a quarter of a step off Γ. The learned potential PET-MAD relaxed all 88 distinct arrangements of the added and missing atoms. It then searched for distortions from 222 shaken starts, and PBEsol relaxed its lowest 6 minima and went on from the lowest. The arrangements had two searches, of which the second and longer favoured symmetric ones, and replaced the first only if PBEsol put it 3 meV per formula unit lower. Each functional relaxed the atoms and the lattice itself, and went on downhill wherever a vibration at Γ was unstable, alone or with a strain, whose stiffness was taken from the learned potential. So only distortions with this cell's period were tried. Force constants are by central differences: along all 141 directions in PBEsol, and along the soft and polar ones (30 in r²SCAN+rVV10 and 32 in the LDA) in the others, with PBEsol's between the rest. Optical permittivities and Born charges are by perturbation theory, which VASP doesn't have for meta-GGAs. So each permittivity that is labelled r²SCAN+rVV10 has that functional's structure and forces, but PBEsol's optical part and Born charges on that structure. For fields of 1 MV/cm, the atoms are relaxed at fixed strain under the field's forces on their zero-field Born charges, with the symmetry that the field leaves. Gaps are on a finer mesh through Γ. A hybrid's is for the r²SCAN+rVV10 structure, as PBEsol's gap there plus the hybrid's change from it on a coarse mesh. The dielectric-dependent hybrid is PBE0 with its share of exact exchange set to 1 over PBEsol's mean optical permittivity there.", "definitions": "Permittivities are relative and at fixed strain, for one domain with classical ions at 0 K, and have no part from moving walls, hopping defects or carriers. a, b and c are the conventional axes of the ideal rutile structure, as this cell deforms them. Where it shears them, values along a, b and c are along the three perpendicular directions that lie nearest to them. A mean is a third of the trace. A numerical range is for every force constant being 0.1 eV/Å² stiffer or softer, and a permittivity is given as over a value where a direction that carries a dipole is too flat to resolve. The permittivity between two fields is the change in electric displacement over the change in field, each applied to the relaxed cell. An axis's soft mode is the lowest transverse vibration that gives at least a tenth of the ions' permittivity along it, or else the one that gives most. Where several give about a tenth, a slight change in the forces can change which that is. A negative frequency is an imaginary one. A polar distortion is one that allows a polarisation which the ions on their ideal sites wouldn't, and may be only a dopant's off-centring. Shifts are from the nearest ideal sites, less the anions' mean shift. Their polarisation has no part from the electrons, and includes that of the atoms that move around a dopant or vacancy, which isn't ferroelectricity. Space groups hold within 0.012 Å, and coordinations are Hoppe's effective ones. A cell's framework is the bonds of the cations on Ti's sites, up to 1.3 times each one's mean length. The cell counts as its phase while it keeps most of the ideal framework's bonds, gains few others, and keeps roughly its shape, so it may be tilted, distorted, or rebuilt around a dopant.", "known_errors": ["Against measurements, where the first method is judged by marks that were set beforehand. In these checks alone, a cell with any polar distortion counts as having a 1/ε of 0, since none of the measured crystals is ferroelectric.", "1/ε of rutile, anatase, SnO₂ and GeO₂ at room temperature, in r²SCAN+rVV10, PBEsol and the LDA: 7 values are off by a mean 27%, 31% and 21%, or with signs −23%, −31% and −19% (mark 20%). That misses.", "1/ε of rutile, titanates and BaZrO₃ under 50 K, in r²SCAN+rVV10, PBEsol and the LDA: 6 values are off by a mean 32%, 49% and 31%, or with signs −27%, −49% and −2.7% (mark 20%). That misses.", "1/ε between undoped oxides or their axes, in r²SCAN+rVV10, PBEsol and the LDA: 20 changes are off by 23%, 24% and 26% of their mean size (mark 50%); the sign is right in 20, 20 and 20 of 20 (mark 80%). That passes. Scored again afterwards, with each polar cell's own permittivity: 20 changes are off by 24%, 26% and 26% of their mean size; the sign is right in 20, 19 and 20 of 20.", "1/ε with doping or alloying, in rutile, perovskites and MgO, where Al in rutile has only a sign, in r²SCAN+rVV10, PBEsol and the LDA: 7 changes are off by 132%, 122% and 136% of their mean size (mark 50%); the sign is right in 8, 5 and 7 of 10 (mark 80%). That misses. Scored again afterwards, with each polar cell's own permittivity: 7 changes are off by 62%, 72% and 63% of their mean size; the sign is right in 8, 6 and 7 of 10.", "SrTiO₃'s permittivity between ±1 MV/cm at room temperature, from a fit that is probably extrapolated, and which of two directions in rutile a field lowers more, in r²SCAN+rVV10, PBEsol and the LDA: 1 value is off by 39%, 54% and 17%, or with signs 39%, 54% and 17% (mark 30%); the sign is right in 1, 1 and 1 of 1 (mark 100%). That misses.", "Undoped oxides' soft modes at room temperature, in r²SCAN+rVV10, PBEsol and the LDA: 11 values are off by a mean 17%, 27% and 15%, or with signs −14%, −27% and −9% (mark 15%). That misses.", "Undoped oxides' lattice constants at room temperature, in r²SCAN+rVV10, PBEsol and the LDA: 12 values are off by a mean 0.2%, 0.3% and 1.2%, or with signs −0.2%, −0.3% and −1.2% (mark 0.5%). That passes.", "Undoped oxides' optical permittivity, which for the first method is PBEsol's on its structure, in r²SCAN+rVV10, PBEsol and the LDA: 7 values are off by a mean 15%, 16% and 15%, or with signs 15%, 16% and 15% (mark 10%). That misses.", "Undoped oxides' gaps, mostly optical ones, in HSE06, the dielectric-dependent hybrid, r²SCAN+rVV10, PBEsol and the LDA: 18 values are off by a mean 8%, 6%, 29%, 42% and 40%, or with signs −2.6%, 3.0%, −29%, −42% and −40% (mark 10%); 11 changes are off by 38%, 20%, 38%, 48% and 43% of their mean size (mark 50%); the sign is right in 10, 11, 10, 9 and 10 of 11 (mark 80%). That passes.", "Undoped rutile TiO₂ is much too soft here. Its permittivity in r²SCAN+rVV10 is about 270 along a and 440 along c, against a measured 90 and 167 at room temperature, and 115 and 251 at 4 K (Samara and Peercy). So it probably turns polar too readily with strain or dopants. In PBEsol even the stress-free crystal distorts, by its vibration at (½, ½, ¼), which the real one doesn't.", "A ferroelectric cell's permittivity is that of one frozen domain. So a dopant or strain that makes it more polar can lower it here, and yet raise it at room temperature, by bringing the Curie point nearer. No such permittivity has a check against measurements.", "A finer k-mesh moved a soft mode's force constant by up to 0.1 eV/Å² in rutile, anatase and SrTiO₃, which is about 3% of a permittivity of 100, and 30% of one of 1,000. Equivalent axes can differ by as much. Four cases were repeated whole on finer meshes, which moved their gaps by under 1%.", "In the first 63 repeats in Quantum ESPRESSO, with other potentials, PBEsol's 1/ε differed by a median 3%. Soft crystals differed more: KTaO₃'s permittivity was about 330 here and 2,500 there, and BaO's 109 and 75.", "A doped cell is one arrangement, and not an average over them. So the arrangement, and the cell's shape, can decide the sign of a change, and of a trend with the share.", "The learned potential slightly favours polar forms. Of the first 135 cells that were searched again from another seed, two ended lower, by 1 and 4 meV per formula unit. "], "doubts": ["Some of these results are doubtful; see the notes after them."], "mean_static_permittivity": {"PBEsol": 162, "LDA": 226}, "principal_static_permittivities": {"PBEsol": [56.9, 155, 275], "LDA": [86.9, 271, 321]}, "its_share_of_the_ions'_permittivity": {"PBEsol": [0.27, 0.44, 0.59], "LDA": [0.41, 0.42, 0.45]}, "the_cell's_lowest_and_highest_optical_vibration_per_cm": {"PBEsol": [40, 840]}, "gap_eV": {"PBEsol": 2.03, "LDA": 1.91, "HSE06": 3.5, "dielectric-dependent hybrid": 3.29}, "dielectric-dependent_hybrid's_share_of_exact_exchange": 0.147, "space_group": {"r²SCAN+rVV10": "P1, whose arrangement is itself polar", "PBEsol": "P1, whose arrangement is itself polar", "LDA": "P1, whose arrangement is itself polar"}, "a_b_c_A": {"PBEsol": [4.649, 4.642, 2.999], "LDA": [4.595, 4.586, 2.975]}, "angles_deg": {"PBEsol": [90.0, 89.7, 89.1], "LDA": [90.1, 89.9, 89.4]}, "volume_per_formula_unit_A3": {"PBEsol": 32.36, "LDA": 31.34}, "polarisation_of_the_ions'_shifts_by_formal_charges_uC_per_cm2": {"PBEsol": 11.1, "LDA": 6.9}, "changes": {"from": "rutile TiO₂, stress-free", "1000 over the mean static permittivity": {"PBEsol": 4.1, "LDA": 0.3, "methods_agree_on_the_sign": "too close to tell"}, "the gap, in eV": {"PBEsol": 0.16, "LDA": 0.07, "HSE06": 0.1, "dielectric-dependent hybrid": 0.29, "methods_agree_on_the_sign": "yes"}}, "notes_on_the_results": {"doubts": ["In PBEsol a field of 1 MV/cm polarises it over 50% more than its static permittivity would, so it's probably driven into or near another form, and may not come back.", "In PBEsol and the LDA the cell is polar, so its permittivity may be a frozen ferroelectric's, and far from that at room temperature."]}, "run_times": ["a search with the learned potential PET-MAD, 3 runs (48 atoms): 396 to 432 s each on 16 vCPUs (AMD EPYC).", "a search with the learned potential PET-MAD, 3 runs (48 atoms): 416 to 732 s each on 32 vCPUs (AMD EPYC).", "PBEsol relaxation in VASP, 23 runs (48 atoms): 145 to 1,350 s each on 32 vCPUs (AMD EPYC, Intel Xeon).", "PBEsol forces on displaced atoms in VASP, 26 runs (48 atoms): 1,409 to 2,876 s each on 32 vCPUs (AMD EPYC, Intel Xeon).", "r²SCAN+rVV10 relaxation in VASP, 5 runs (48 atoms): 458 to 1,951 s each on 32 vCPUs (AMD EPYC, Intel Xeon).", "PBEsol permittivity and Born charges by perturbation theory in VASP, 3 runs (48 atoms): 1,893 to 3,783 s each on 32 vCPUs (AMD EPYC).", "r²SCAN+rVV10 forces on displaced atoms in VASP, 20 runs (48 atoms): 947 to 1,786 s each on 32 vCPUs (AMD EPYC, Intel Xeon).", "r²SCAN+rVV10 relaxation under constant forces in VASP, 7 runs (48 atoms): 1,862 to 3,211 s each on 32 vCPUs (AMD EPYC, Intel Xeon).", "a relaxation under constant forces in VASP, with no result as it passed its time limit: 7,204 s on 32 vCPUs (Intel Xeon).", "r²SCAN+rVV10 levels on a fine mesh in VASP (48 atoms): 1,591 s on 32 vCPUs (Intel Xeon).", "PBEsol relaxation under constant forces in VASP, 5 runs (48 atoms): 379 to 1,336 s each on 32 vCPUs (AMD EPYC, Intel Xeon).", "PBEsol levels on a fine mesh in VASP, 4 runs (48 atoms): 498 to 1,069 s each on 32 vCPUs (AMD EPYC, Intel Xeon).", "LDA relaxation in VASP, 3 runs (48 atoms): 177 to 811 s each on 32 vCPUs (AMD EPYC, Intel Xeon).", "LDA forces on displaced atoms in VASP, 8 runs (48 atoms): 501 to 2,624 s each on 32 vCPUs (AMD EPYC).", "LDA permittivity and Born charges by perturbation theory in VASP (48 atoms): 3,528 s on 32 vCPUs (AMD EPYC).", "LDA relaxation under constant forces in VASP, 4 runs (48 atoms): 486 to 1,278 s each on 32 vCPUs (AMD EPYC, Intel Xeon).", "LDA levels on a fine mesh in VASP (48 atoms): 1,175 s on 32 vCPUs (AMD EPYC).", "HSE06 single point in VASP, 3 runs (48 atoms): 1,718 to 1,894 s each on 32 vCPUs (AMD EPYC, Intel Xeon).", "dielectric-dependent hybrid single point in VASP (48 atoms): 1,877 s on 32 vCPUs (AMD EPYC)."]}